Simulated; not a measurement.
{"material": "amorphous SiO₂/largely crystalline HfO₂ with an oxide layer of 75% Ti and 25% Ho", "family": "dipole layers between amorphous silica and largely crystalline hafnia", "design": {"dopant": "Ho", "codopant": "Ti", "share": 75}, "added_cations_1e14_per_cm2": {"Ho": 1.81, "Ti": 5.44}, "method": "Learned potentials made this structure. NEP89 quenched the two films, and PET-MAD relaxed them, and then, with every mass set to 25 u, melted the middle of the stack at 5000 K, held it at 3200 K for 4.5 ps, cooled it to 1400 K in 9 ps and then to 100 K, and relaxed it. r²SCAN in our DFT code at 500 eV (PAW, Γ point, dipole correction) then relaxed it for up to 12 steps, towards 0.12 eV/Å. Atoms tagged 0 stayed where the potentials put them, and those tagged 2 moved as one body. The undoped stacks' and crystalline oxides' values were calculated beforehand in our DFT code, with the same PAW files. A threshold shift is the vacuum step of a blank, which is the same stack with a layer of HfO₂, less this stack's. The learned potential is poor for open 4f shells, so it melted Y in place of Ho, and only the DFT relaxation tells the two apart. There Ho is trivalent, with its 4f electrons held in the core, so their levels are left out of the gap.", "check_against_measurements": "This method missed its check: for six elements, differences between mean shifts were 0.32 V off, where 0.25 was allowed and predicting no change gives 0.44. That supports a large change's direction, and not its size. The other quantities are unchecked. No measured shift was compared for Ho. Measured with Ti alone, in other stacks: about +0.25 V for 1 nm of its oxide (Maeng et al., Applied Physics Letters 96, 082905, 2010).", "limits": "There is no silicon channel, gate metal or fixed charge, and the layer was put at the interface by hand. The potentials have no explicit long-range electrostatics. PET-MAD's energies favour large dipoles more than r²SCAN's do, so it probably exaggerates differences between layers. The slab's free faces can set its gap. The melt's height is fixed by an assumed volume for each oxide, which the added thickness mostly repeats.", "note": "This is one small glass. Its step scatters from glass to glass by 0.6 to 1.2 V, depending on the layer, so only the mean of many is a prediction. A state's shares are as our DFT code divides it among the atoms, and another division would give other shares.", "caution": "Some of these results are doubtful; see the notes after them.", "zero_of_the_shifts": "The blank only adds HfO₂ to HfO₂, which should shift nothing, yet its vacuum step lies 0.26 ± 0.05 V from that of the stack with no layer, for an unknown cause. So the zero of these shifts is unsure by about that much, and those from the blank were mostly more negative than the measured ones. This layer's mean shift is negative from the blank and positive from the stack with no layer, so the calculation doesn't show which way it moves a threshold.", "threshold_shift_of_all_cells_V": {"mean": -0.212, "standard_error": 0.063, "cells": 127, "mean_from_the_stack_with_no_layer": 0.057}, "r2SCAN": {"vacuum_step_hafnia_less_silica_eV": -1.034, "slab_gap_eV": 3.088, "highest_filled_state_shares": {"O": 0.95, "Si": 0.0, "Hf": 0.03, "Ho": 0.0, "Ti": 0.02}, "lowest_empty_state_shares": {"O": 0.19, "Si": 0.0, "Hf": 0.04, "Ho": 0.0, "Ti": 0.78}, "threshold_shift_V": -0.606, "largest_force_left_eV_per_angstrom": 0.116, "dopants": {"Ho": {"effective_coordination_number": 4.25, "oxygen_bond_angstrom": 2.176, "share_of_its_oxygens_on_Si": 0.4, "share_of_its_oxygens_on_Hf": 0.3}, "Ti": {"effective_coordination_number": 4.57, "oxygen_bond_angstrom": 1.884, "share_of_its_oxygens_on_Si": 0.15, "share_of_its_oxygens_on_Hf": 0.77}}, "Si_O_Si_bridges": 43, "oxygens_on_one_Si": 10, "O_O_bonds": 0}, "HSE06_on_that_structure": {"vacuum_step_hafnia_less_silica_eV": -1.123, "slab_gap_eV": 4.369}, "structure_from_the_learned_potentials": {"cell_angstrom": [10.5, 10.5, 29.0], "elements": "O O Si O Si O Si O O O O Si O Si O O Si O O O O O O Si O O O O Si O O O Si Si Si O O Si O O Si O Si O O Si Si O O Si O Si Si O Si Si O O O O O O O O O O O Si O O Si Si O O Hf Hf O O O Hf Hf O O O O Hf Hf O Hf O Hf Hf O O O O O O O Hf Hf O O O O O O O O O Hf Hf O O O Hf Hf O O Hf O Hf O O O O Hf O Hf Hf O Hf Hf O O O O O Hf O Hf O O O Ho O O O O O Ti O Ti Ti Ho Ti Ti Ti O O O O O O O O O", "tags": "00001100111011010101000000110000100001011011001110101111010001100100101011122122111212212221211121221111211112211212122221222111222112221212122111111111111111111111111", "positions_angstrom": [[2.664, 7.051, 7.467], [5.564, 3.476, 7.939], [6.219, 0.589, 6.969], [2.446, 10.055, 8.879], [4.208, 3.705, 11.891], [5.878, 9.612, 9.765], [6.163, 3.412, 6.438], [1.375, 8.033, 5.435], [6.55, 0.441, 13.221], [7.132, 6.476, 10.226], [9.151, 8.966, 12.339], [8.824, 4.387, 7.256], [4.715, 5.164, 12.333], [6.457, 1.773, 12.294], [7.292, 1.156, 8.081], [1.133, 5.199, 10.376], [5.41, 6.345, 5.945], [4.167, 7.409, 9.671], [6.736, 7.254, 5.636], [0.376, 9.914, 10.428], [0.376, 8.959, 7.686], [8.032, 5.595, 7.936], [9.531, 3.603, 8.497], [0.558, 3.048, 8.519], [3.46, 4.846, 8.517], [6.916, 9.828, 6.234], [5.1, 2.594, 12.688], [6.372, 1.452, 10.699], [0.179, 8.973, 6.088], [4.008, 6.889, 5.251], [3.392, 2.081, 8.539], [5.607, 4.732, 5.621], [1.187, 3.807, 11.212], [7.649, 8.38, 6.426], [3.836, 6.4, 8.394], [9.908, 4.815, 6.116], [5.872, 1.86, 5.972], [9.471, 10.148, 11.3], [5.21, 6.528, 7.543], [1.444, 7.739, 9.849], [9.423, 2.448, 12.811], [7.77, 8.082, 8.037], [4.675, 8.764, 10.558], [9.601, 6.863, 9.577], [9.162, 8.438, 5.789], [3.307, 0.58, 7.916], [8.096, 6.798, 8.987], [9.936, 0.974, 12.173], [7.84, 2.645, 12.434], [0.934, 4.253, 6.01], [2.58, 3.592, 12.023], [4.21, 3.451, 8.803], [6.93, 0.383, 9.627], [3.513, 9.66, 11.218], [1.124, 9.158, 9.124], [6.795, 0.014, 14.802], [0.987, 2.714, 5.389], [4.605, 3.505, 10.347], [1.383, 4.032, 7.54], [1.86, 5.415, 5.377], [4.829, 0.07, 7.665], [1.127, 2.73, 9.99], [8.372, 10.394, 10.171], [2.594, 0.757, 6.462], [7.766, 3.491, 6.457], [7.065, 6.608, 13.694], [0.278, 0.039, 5.581], [2.464, 6.873, 5.847], [8.33, 10.275, 15.18], [0.528, 1.597, 7.77], [0.419, 6.645, 10.479], [1.073, 1.298, 6.24], [10.251, 0.031, 20.139], [5.39, 8.104, 11.869], [9.023, 5.125, 16.149], [2.486, 8.791, 23.329], [1.015, 8.794, 21.935], [4.735, 3.603, 20.179], [8.986, 8.802, 21.728], [2.487, 1.789, 23.328], [1.072, 7.205, 18.137], [7.905, 1.995, 17.858], [5.93, 9.097, 15.123], [1.34, 0.042, 23.749], [10.356, 1.539, 18.3], [2.486, 5.287, 23.326], [10.403, 3.54, 22.213], [2.448, 7.063, 19.588], [7.74, 5.292, 23.313], [3.784, 7.039, 23.698], [5.149, 7.041, 22.223], [3.763, 1.846, 19.528], [3.783, 0.04, 23.704], [10.267, 7.052, 20.087], [9.608, 2.583, 14.373], [7.231, 4.866, 18.844], [8.986, 1.791, 21.731], [9.948, 3.614, 19.826], [1.018, 5.289, 21.93], [5.147, 0.041, 22.225], [3.687, 8.57, 16.302], [6.286, 1.302, 15.667], [4.834, 0.039, 20.071], [7.21, 6.725, 16.629], [3.732, 8.795, 21.743], [9.684, 6.458, 14.803], [7.353, 4.004, 16.091], [2.2, 3.432, 19.863], [4.957, 6.994, 20.098], [6.262, 8.792, 21.929], [5.15, 3.54, 22.222], [3.224, 5.203, 16.392], [9.781, 6.05, 17.801], [6.264, 1.789, 21.936], [7.721, 7.297, 19.481], [10.405, 7.041, 22.211], [3.748, 8.86, 19.583], [9.037, 7.044, 23.681], [6.594, 0.039, 23.747], [7.739, 8.792, 23.314], [8.99, 5.293, 21.728], [9.003, 8.843, 19.646], [1.339, 3.541, 23.749], [9.035, 0.044, 23.691], [3.736, 1.788, 21.742], [2.382, 0.08, 19.686], [3.355, 5.104, 19.695], [2.41, 8.999, 17.865], [7.741, 1.79, 23.318], [10.401, 0.044, 22.216], [3.784, 3.536, 23.698], [6.188, 6.398, 11.943], [8.821, 1.508, 19.609], [6.264, 5.292, 21.928], [6.595, 3.544, 23.744], [1.342, 7.038, 23.744], [10.41, 8.944, 18.139], [9.034, 3.543, 23.684], [6.152, 6.526, 18.472], [3.736, 5.287, 21.742], [8.935, 5.462, 19.595], [1.018, 1.792, 21.933], [6.596, 7.043, 23.742], [7.776, 10.359, 19.487], [1.898, 10.273, 12.447], [3.604, 10.462, 15.805], [5.0, 2.247, 17.986], [1.881, 5.03, 17.987], [2.185, 7.012, 16.363], [0.997, 0.5, 16.332], [0.939, 3.236, 18.355], [4.57, 6.716, 15.455], [10.13, 7.749, 13.47], [6.447, 2.575, 16.959], [9.474, 1.407, 16.124], [6.314, 7.275, 15.174], [1.147, 0.076, 18.34], [2.508, 1.428, 15.627], [0.102, 6.743, 12.048], [2.989, 3.398, 15.716], [1.088, 8.708, 13.705], [10.368, 3.579, 12.103], [4.891, 8.297, 17.861], [4.49, 5.296, 17.936], [2.15, 1.275, 13.918], [2.258, 1.908, 17.939], [10.332, 3.674, 16.837]]}, "structure_after_r2SCAN": {"cell_angstrom": [10.5, 10.5, 29.0], "elements": "O O Si O Si O Si O O O O Si O Si O O Si O O O O O O Si O O O O Si O O O Si Si Si O O Si O O Si O Si O O Si Si O O Si O Si Si O Si Si O O O O O O O O O O O Si O O Si Si O O Hf Hf O O O Hf Hf O O O O Hf Hf O Hf O Hf Hf O O O O O O O Hf Hf O O O O O O O O O Hf Hf O O O Hf Hf O O Hf O Hf O O O O Hf O Hf Hf O Hf Hf O O O O O Hf O Hf O O O Ho O O O O O Ti O Ti Ti Ho Ti Ti Ti O O O O O O O O O", "tags": "00001100111011010101000000110000100001011011001110101111010001100100101011122122111212212221211121221111211112211212122221222111222112221212122111111111111111111111111", "positions_angstrom": [[2.664, 7.051, 7.467], [5.564, 3.476, 7.939], [6.219, 0.589, 6.969], [2.446, 10.055, 8.879], [4.251, 3.763, 11.891], [5.937, 9.601, 9.736], [6.163, 3.412, 6.438], [1.375, 8.033, 5.435], [6.883, 0.614, 13.058], [7.157, 6.49, 10.198], [9.25, 9.145, 12.322], [8.824, 4.387, 7.256], [4.85, 5.169, 12.387], [6.536, 1.918, 12.166], [7.292, 1.156, 8.081], [1.214, 5.301, 10.286], [5.41, 6.345, 5.945], [4.174, 7.424, 9.661], [6.736, 7.254, 5.636], [0.401, 10.06, 10.381], [0.376, 8.959, 7.686], [8.032, 5.595, 7.936], [9.531, 3.603, 8.497], [0.558, 3.048, 8.519], [3.46, 4.846, 8.517], [6.916, 9.828, 6.234], [5.12, 2.589, 12.637], [6.372, 1.508, 10.608], [0.179, 8.973, 6.088], [4.008, 6.889, 5.251], [3.392, 2.081, 8.539], [5.607, 4.732, 5.621], [1.247, 3.934, 11.15], [7.649, 8.38, 6.426], [3.836, 6.4, 8.394], [9.908, 4.815, 6.116], [5.872, 1.86, 5.972], [9.503, 10.315, 11.261], [5.21, 6.528, 7.543], [1.453, 7.836, 9.858], [9.403, 2.678, 12.651], [7.77, 8.082, 8.037], [4.734, 8.768, 10.532], [9.631, 6.885, 9.543], [9.162, 8.438, 5.789], [3.307, 0.58, 7.916], [8.126, 6.805, 8.969], [9.907, 1.202, 12.04], [7.836, 2.926, 12.214], [0.934, 4.253, 6.01], [2.62, 3.76, 11.99], [4.21, 3.451, 8.803], [6.947, 0.395, 9.599], [3.631, 9.741, 11.167], [1.103, 9.219, 9.115], [7.153, 0.283, 14.654], [0.987, 2.714, 5.389], [4.617, 3.548, 10.341], [1.383, 4.032, 7.54], [1.86, 5.415, 5.377], [4.829, 0.07, 7.665], [1.178, 2.795, 9.982], [8.393, 10.432, 10.129], [2.594, 0.757, 6.462], [7.766, 3.491, 6.457], [7.396, 6.81, 13.497], [0.278, 0.039, 5.581], [2.464, 6.873, 5.847], [8.67, 10.491, 15.061], [0.528, 1.597, 7.77], [0.454, 6.712, 10.443], [1.073, 1.298, 6.24], [10.66, 0.455, 19.85], [5.434, 8.096, 11.845], [9.25, 5.467, 16.032], [2.899, 9.237, 23.038], [1.428, 9.24, 21.645], [5.146, 4.037, 19.881], [9.399, 9.248, 21.438], [2.901, 2.235, 23.038], [1.484, 7.617, 17.833], [8.301, 2.432, 17.57], [6.225, 9.419, 14.961], [1.753, 0.488, 23.459], [10.746, 1.952, 18.032], [2.9, 5.733, 23.036], [10.816, 3.986, 21.923], [2.866, 7.474, 19.275], [8.153, 5.738, 23.022], [4.198, 7.486, 23.408], [5.563, 7.487, 21.932], [4.152, 2.266, 19.237], [4.196, 0.486, 23.413], [10.691, 7.504, 19.808], [9.582, 2.808, 14.209], [7.728, 5.293, 18.458], [9.4, 2.237, 21.44], [10.371, 4.048, 19.552], [1.431, 5.736, 21.64], [5.56, 0.487, 21.935], [4.101, 8.959, 16.018], [6.678, 1.62, 15.437], [5.24, 0.475, 19.765], [7.602, 7.128, 16.394], [4.145, 9.241, 21.452], [9.946, 6.76, 14.712], [7.525, 4.424, 15.822], [2.601, 3.847, 19.565], [5.368, 7.426, 19.819], [6.675, 9.238, 21.639], [5.564, 3.986, 21.932], [3.605, 5.563, 16.108], [10.207, 6.469, 17.55], [6.677, 2.235, 21.646], [8.126, 7.715, 19.217], [10.818, 7.487, 21.921], [4.168, 9.28, 19.286], [9.45, 7.49, 23.39], [7.007, 0.485, 23.457], [8.152, 9.238, 23.024], [9.403, 5.739, 21.437], [9.415, 9.27, 19.355], [1.753, 3.987, 23.459], [9.448, 0.49, 23.401], [4.149, 2.234, 21.452], [2.785, 0.496, 19.424], [3.748, 5.517, 19.41], [2.837, 9.428, 17.577], [8.155, 2.236, 23.028], [10.815, 0.49, 21.925], [4.197, 3.983, 23.408], [6.292, 6.417, 11.929], [9.217, 1.945, 19.333], [6.677, 5.738, 21.638], [7.008, 3.991, 23.453], [1.755, 7.484, 23.454], [10.819, 9.36, 17.847], [9.448, 3.989, 23.394], [6.551, 6.935, 18.212], [4.149, 5.733, 21.452], [9.37, 5.914, 19.323], [1.431, 2.238, 21.643], [7.009, 7.489, 23.452], [8.202, 10.788, 19.155], [2.011, 10.502, 12.247], [3.933, 10.835, 15.462], [5.325, 2.682, 17.665], [2.271, 5.421, 17.683], [2.604, 7.412, 16.076], [1.342, 0.876, 16.078], [1.319, 3.64, 18.062], [4.96, 7.043, 15.187], [10.325, 7.976, 13.363], [6.803, 2.952, 16.678], [9.79, 1.668, 15.934], [6.68, 7.599, 14.938], [1.546, 0.48, 18.085], [2.82, 1.784, 15.317], [0.163, 6.836, 12.007], [3.308, 3.764, 15.415], [1.292, 8.946, 13.492], [10.38, 3.793, 11.976], [5.309, 8.691, 17.586], [4.878, 5.723, 17.662], [2.328, 1.561, 13.641], [2.627, 2.288, 17.658], [10.634, 4.048, 16.581]]}, "notes_on_the_results": {"known_limit": "Where our DFT code holds a lanthanide's 4f shell in the core, it uses pslibrary's PAW files with an added f projector. That projector was set by agreement with VASP, so a repeat in VASP isn't wholly independent. "}, "run_times": ["melt and quench of 2 cells with the learned potential PET-MAD, 64 runs (167 atoms): 1,998 to 6,622 s each on 4 vCPUs (AMD EPYC, Intel Xeon).", "r²SCAN relaxation in our DFT code, 128 runs (167 atoms): 124 to 1,223 s each on 16 vCPUs (AMD EPYC, Intel Xeon).", "HSE06 single point in our DFT code, 4 runs (167 atoms): 518 to 1,206 s each on 16 vCPUs (AMD EPYC, Intel Xeon)."]}